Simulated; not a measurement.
{"step": "CH3CH2CH2* → CH3CHCH2* + H*", "face": "NiAl(110)", "about": "Part of a network of reactions for the thermal atomic layer deposition of NiAl on itself. The slab was cut from the crystal at rev-vdW-DF2's lattice (a = 2.881 Å), and is 6.2 Å thick, with its lowest 50% of atoms held and Al and Ni outermost. In rev-vdW-DF2 it had the lowest surface energy of 8 endings of 5 low-index faces that aren't polar, each in its smallest cell, at chemical potentials midway between those of the film's equilibria with its two neighbouring solids. In rev-vdW-DF2's tests of this slab with Cl, CO and an adatom, a finer k-mesh than the energies' moved an energy of adsorption by up to 0.02 eV (1.2%), a wider cell (where the site was the same) by 0.01 eV (1.1%), and more held layers by 0.04 eV (2.9%), where the percentages are of those energies' mean size.", "method": "Plane-wave PAW DFT in our DFT code. rev-vdW-DF2 made the structures and vibrations, from starts that learned potentials proposed, and r²SCAN+rVV10, optB88-vdW and RPBE are single points on those structures. optB88-vdW is close kin to rev-vdW-DF2, so their agreement shows little, and RPBE has no dispersion, so it binds large fragments too weakly. A star marks what is adsorbed. Each fragment is alone in its cell on a clean face, where a film that grows is crowded and rough. Energies are electronic, with no zero-point energy unless they say so. The slab is Al32Ni32, with its lowest 32 atoms held, in a cell of 0.94 nm² by 25 Å, with a dipole correction. Its k-mesh is 2×2 shifted for structures and 3×3 for energies, which are extrapolated from a Gaussian smearing of 0.2 eV. Each energy had a search for lower electronic states. rev-vdW-DF2's also tested for a magnet, and the other methods have spin only where it found one. Wavenumbers are with the slab held still, so by the reduced mass the stretch of a bond to one of its atoms is too low, by up to about half where that atom is much the lighter. Reactants and products are each at their lowest found, and apart, from runs that aren't among those timed here. Atoms count as bonded within 1.22 times the sum of their covalent radii plus 0.1 Å, and hollows of different stacking aren't told apart.", "search": "The learned potential PET-MAD began 18 scans and 40 guesses with the bonds half made, and refined the lowest, which it also tried at 24 other places. Another learned potential climbed from 32 copies of the lowest tops. DFT tried 4 of the lowest paths, and a lower one may exist. Moves between sites and conformers are taken to be faster than the step. One calculator jumped between all these structures, which is the likely cause of any warning on its trajectory's energy.", "known_errors": ["Against 15 barriers of small molecules on Ru, Rh, Ir and NiAl, derived from measurements (three are those of functionals that match molecular beams, one of them RPBE), the mean absolute error was 0.41 eV (46% of the mean size) in rev-vdW-DF2, 0.50 (55%) in r²SCAN+rVV10, 0.35 (39%) in optB88-vdW and 0.16 (18%) in RPBE. On average rev-vdW-DF2 put the 7 from the gas 0.56 eV (77%) too low, the 5 splittings on the surface 0.29 eV (31%) too low and the 3 recombinations 0.28 eV (22%) too high. In rev-vdW-DF2, 29 differences between them of over 0.2 eV (0.87 on average) were 58% off, and 86% had the right sign. So rev-vdW-DF2 missed our pass mark (0.2 eV and 25%, with differences under 50% off and 85% right in sign). RPBE met it. Trends between faces are barely tested. No measured case had a halogen, a precursor or a large ligand, or was on Mo or a silicide.", "A random 162 steps were searched again on PET-MAD alone, about three times as hard and from another seed. In rev-vdW-DF2 its top was over 0.1 eV lower (about 14% of a typical barrier) in 24, and that much higher in 11. Only 10 of the lower ones were converged saddles that lead to the products, and those were at most 0.5 eV lower.", "As a test of the program alone, VASP made r²SCAN+rVV10 single points on the same structures for 1099 steps of smaller fragments without spin. Its barriers differed from our DFT code's by a mean 0.004 eV (0.6% of their mean size), and by at most 0.03."], "outcome": "The top is a saddle that was converged on DFT's forces, with a negative curvature along its mode. DFT relaxations from its two sides gave the structures before and after it. Those could stop at 0.05 eV/Å, so either may be a shelf and no true minimum.", "top_above_the_reactants_eV": {"rev-vdW-DF2": 0.67, "r²SCAN+rVV10": 0.67, "optB88-vdW": 0.73, "RPBE": 0.74, "range": "0.07 eV, 10% of their mean size (0.06 eV without RPBE)"}, "reaction_energy_eV": {"rev-vdW-DF2": 0.05, "r²SCAN+rVV10": -0.04, "optB88-vdW": 0.13, "RPBE": 0.22, "range": "0.26 eV, 236% of their mean size (0.17 eV without RPBE)", "signs": "differ"}, "rates": {"about": "By transition-state theory, at kT/h over the highest in free energy of the top and the two sides, with no tunnelling, diffusion or count of equivalent paths. Where two fragments meet, a constant is per site, and is to be multiplied by both coverages. The adsorbate's atoms vibrate harmonically on a rigid slab, with imaginary modes and those under 50 cm⁻¹ raised to that, which understates the entropy of what is loosely bound.", "°C": [200, 300, 400], "forward": {"rev-vdW-DF2_zero_point_change_to_the_top_eV": -0.12, "rev-vdW-DF2_prefactor_over_the_top_at_300_°C_per_s": "4.0e+12", "log10_rate_constant_per_s": {"rev-vdW-DF2": [6.7, 7.8, 8.5], "r²SCAN+rVV10": [6.7, 7.8, 8.5], "optB88-vdW": [6.1, 7.3, 8.1], "RPBE": [6.0, 7.2, 8.0], "range": [0.7, 0.6, 0.5], "range_without_RPBE": [0.6, 0.5, 0.4]}}, "backward": {"rev-vdW-DF2_zero_point_change_to_the_top_eV": 0.0, "rev-vdW-DF2_prefactor_over_the_top_at_300_°C_per_s": "8.2e+12", "log10_rate_constant_per_s": {"rev-vdW-DF2": [6.3, 7.4, 8.3], "r²SCAN+rVV10": [5.3, 6.7, 7.6], "optB88-vdW": [6.6, 7.7, 8.5], "RPBE": [7.4, 8.4, 9.1], "range": [2.1, 1.7, 1.5], "range_without_RPBE": [1.3, 1.0, 0.9]}}}, "in_rev-vdW-DF2": {"apart": {"CH3CH2CH2*": "C to 1 Al and 1 Ni", "CH3CHCH2*": "C to 1 Ni (×2)", "H*": "H to 1 Al and 2 Ni"}, "along_the_path": {"before": {"eV_against_the_top_on_the_structures_mesh": -0.52, "parting_C4–H6_Å": 1.1, "bonded": "C to 1 Al and 1 Ni"}, "top": {"eV_against_the_top_on_the_structures_mesh": 0.0, "parting_C4–H6_Å": 1.57, "bonded": "C to 1 Ni (×2); H to 1 Al and 1 Ni"}, "after": {"eV_against_the_top_on_the_structures_mesh": -0.39, "parting_C4–H6_Å": 2.38, "bonded": "C to 1 Ni (×2); H to 1 Al and 2 Ni"}}, "at_the_top": {"bonds_to_the_slab_Å": {"C1–Ni(s)": [2.09], "C4–Ni(s)": [2.13], "H6–Ni(s)": [1.57], "H6–Al(s)": [1.95]}, "own_bonds_Å": {"C1–C4": 1.44, "C4–C7": 1.51}, "bader_charge_e": -0.49, "bader_charges_e": {"C1": -0.26, "C4": -0.06, "C7": 0.04}, "work_function_eV": {"clean": 4.89, "with_it": 4.12}, "d_band_centre_of_the_bonded_atoms_when_clean_eV": -1.53, "largest_move_of_a_slab_atom_Å": 0.66, "wavenumbers_cm-1": "654i 44 77 94 179 205 285 403 436 569 747 893 937 946 988 1090 1160 1183 1336 1361 1418 1430 1439 1621 2931 2988 2992 3008 3021 3073", "structure_Å": "C1 0.00 0.00 2.22; H2 0.48 0.97 2.38; H3 0.63 -0.86 2.48; C4 -1.39 -0.10 2.59; H5 -1.85 0.83 2.93; H6 -2.41 -0.19 1.39; C7 -1.87 -1.34 3.30; H8 -2.97 -1.45 3.27; H9 -1.57 -1.29 4.36; H10 -1.43 -2.25 2.87; Ni(s) -1.14 -0.10 0.47; Al(s) -3.72 -0.10 -0.05"}}, "run_times": ["a search for a fragment's poses with the learned potential PET-MAD (74 atoms): 303 s on 16 vCPUs (AMD EPYC).", "a search for a step's saddles with the learned potential PET-MAD (74 atoms): 1,078 s on 16 vCPUs (AMD EPYC).", "rev-vdW-DF2 search for a saddle and its ends in our DFT code, with the learned potential PET-MAD choosing the steps, 2 runs (74 atoms): 446 to 720 s each on 16 vCPUs (AMD EPYC).", "rev-vdW-DF2 relaxation of a slab in our DFT code (64 atoms): 23 s on 16 vCPUs (AMD EPYC).", "rev-vdW-DF2 single point on a slab in our DFT code, with a search for lower electronic states, 3 runs (64 to 74 atoms): 12 to 234 s each on 16 vCPUs (AMD EPYC).", "r²SCAN+rVV10 single point on a slab in our DFT code, with a search for lower electronic states, 2 runs (64 to 74 atoms): 68 to 131 s each on 16 vCPUs (AMD EPYC).", "optB88-vdW single point on a slab in our DFT code, with a search for lower electronic states, 2 runs (64 to 74 atoms): 25 to 51 s each on 16 vCPUs (AMD EPYC).", "RPBE single point on a slab in our DFT code, with a search for lower electronic states, 2 runs (64 to 74 atoms): 17 to 26 s each on 16 vCPUs (AMD EPYC).", "searches for saddles and their ends with a learned potential, and not DFT (74 atoms): 22 s on one shared H100.", "rev-vdW-DF2 force constants of an adsorbate by finite differences in our DFT code, 2 runs (74 atoms): 385 to 406 s each on 16 vCPUs (AMD EPYC)."]}